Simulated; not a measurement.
{"formula": "Mg2Cu3Zn", "space_group": "R-3m", "property": "optical response and colour of a metal", "method": {"name": "r²SCAN", "program": "dft", "known_error": "In our tests on 21 metals, its reflectance near 633 nm missed the measured one by 4 percentage points in the median, but by 19 to 28 in copper, TiN and AuAl₂, and in an earlier test by 38 in VN."}, "notes": ["The spectrum is that of independent particles, without local fields or spin–orbit coupling. The free electrons' damping isn't calculated, but taken as 0.1 eV. The transitions between bands are smeared by 0.1 eV, and their lifetimes, which would smooth peaks and dips, are left out.", "A reflectance is a flat surface's at normal incidence, and the colour is that of its mirror reflection in daylight. They and ε are means over polarisations. The film is free-standing and has that mean ε, and the sunlight is AM1.5G. The sphere is far smaller than the wavelength, and a value for a range is a mean over photon energy. The dip is the lowest clear local minimum from 390 to 750 nm, and its place is only rough.", "r²SCAN puts the filled d bands of Cu too high, so any transitions from them begin too low, in a true metal by some tenths of an eV.", "The lowest plasmon is taken as the first energy at which ε₁ rises through zero with an ε₂ under 2, or under 5 if that zero is sharp. The strongest peak of energy loss can lie far higher. Over 8 eV ε₁ often grazes zero, so the plasmon can be many eV wide, and another zero could have counted. Its energy hasn't been tested against measurement."], "values": {"unscreened_plasma_energy_of_free_electrons_eV": 7.6, "least_unscreened_plasma_energy_over_polarisations_eV": 7.31, "polarisation_of_plasmon_and_onset": "along c", "lowest_plasmon_eV": 12.24, "interband_onset_eV": null, "reflectance_percent": {"450 nm": 59, "550 nm": 74, "633 nm": 78, "650 nm": 79}, "permittivity_at_633_nm": {"ε1": -17, "ε2": 11}, "dip_in_reflectance": {"wavelength_nm": 410, "reflectance_percent": 51}, "interband_ε2": {"0.5 eV": 59, "0.75 eV": 38, "1 eV": 19, "1.25 eV": 22, "1.5 eV": 20, "2 eV": 10, "3 eV": 8.8, "5 eV": 3.8}, "plasmonic_quality_−ε1/ε2_at_633_nm": 1.5, "colour_CIELAB": {"L*": 89, "a*": -2, "b*": 12, "C*": 12}, "sunlight_absorbed_by_an_opaque_piece_percent": 23, "daylight_through_a_10_nm_film_percent": 34, "width_of_hyperbolic_range_eV": 0.0, "absorption_of_a_small_sphere_in_water_um2_per_um3": {"400 to 700 nm": 22, "700 to 1350 nm": 2.7}, "mean_interband_ε2_from_800_to_2500_nm": 29}, "structure": {"cell": {"a": 5.002, "c": 11.985}, "sites": [["Mg", "6c", 0, 0, 0.3759], ["Cu", "9d", 0.5, 0, 0.5], ["Zn", "3a", 0, 0, 0]], "relaxed_in": "r²SCAN", "starting_structure": "a calculated one from the Alexandria database"}, "ground_state": {"method": "r²SCAN", "program": "dft", "energy_above_hull_meV_per_atom": 0, "magnetic_order": "none"}, "notes_on_the_results": {"notes": ["The free electrons' plasma energy is 7.60 eV (7.3 across c and 8.2 along c). The plasmon is given for light polarised along c, where the crystal conducts best. With the transitions between bands, the lowest plasmon lies at 12.24 eV, where that polarisation's ε₁ rises through zero and ε₂, with the free electrons' part, is 0.86.", "Up to 8 eV, the mean ε₂ of the transitions between bands has a local peak of 9.8 at 3.2 eV. For light polarised along c, the ε₂ of the transitions between bands is already over 1 at 0.3 eV, the lowest energy that is looked at, so no onset is given. A clear window, in which it stays under 1 just above the plasmon, is looked for only where the plasmon lies under 5 eV.", "At 633 nm, depending on the polarisation, it reflects 75% across c and 84% along c, a contrast of 8 points by the unrounded values.", "The absorption of a small sphere of it in water has no strong, clear peak between 0.5 and 5 eV, but rises to 136 μm² per μm³ by 5 eV. The sphere's plasmon needs ε₁ near −3.5 and a small ε₂."]}, "run_times": {"this_property": ["r²SCAN single point with independent-particle optics (6 atoms, 9×9×9 k-mesh, 28 empty bands, k·p interpolation between the k-points): 7.0 min on 4 vCPUs (AMD EPYC)."]}}